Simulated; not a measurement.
{"formula": "Ge4SiS6", "space_group": "Cc", "property": "Bader charges", "method": {"name": "r²SCAN+rVV10, with Bader's analysis of the density", "program": "our DFT code", "known_error": "In our tests on over 100 crystals, our DFT code's and VASP's mean charges of an element differed by 0.01 e in the median, and by about 0.3 e at most, in perchlorates, where our DFT code's match a calculation with all the electrons."}, "notes": ["Sites are numbered by element in the order of the structure's list, and are given only where an element's atoms differ by 0.05 e or more.", "A Bader charge is not an oxidation state: in a salt it's usually smaller, and in an alloy it also counts how the atoms share the space.", "Our own script averages the atoms' charges, and gives any maximum of the density on a bond between two like atoms of a non-metal or metalloid to those atoms.", "The remaining notes are on the crystal's structure and ground state.", "The gap in r²SCAN+rVV10 is typically 20 to 30% too narrow, by our tests."], "values": {"mean_charges_e": {"Ge": 0.88, "Si": 2.68, "S": -1.04}, "charges_of_unlike_sites_e": {"S1": -0.87, "S2": -1.15, "S3": -1.1, "S4": -1.12, "S5": -0.85, "S6": -1.13}, "mean_basin_volumes_Å3": {"Ge": 21.2, "Si": 5.6, "S": 28.3}}, "structure": {"cell": {"a": 13.762, "b": 6.585, "c": 12.298, "beta": 110.94}, "sites": [["Ge", "4a", 0, 0.0534, 0], ["Ge", "4a", 0.0424, 0.3742, 0.2851], ["Ge", "4a", 0.2261, 0.2797, 0.7194], ["Ge", "4a", 0.3701, 0.0943, 0.0613], ["Si", "4a", 0.3175, 0.2331, 0.2897], ["S", "4a", 0.0644, 0.2469, 0.4642], ["S", "4a", 0.2306, 0.2474, 0.11], ["S", "4a", 0.2505, 0.0004, 0.8622], ["S", "4a", 0.3068, 0.4968, 0.3863], ["S", "4a", 0.3717, 0.2288, 0.6609], ["S", "4a", 0.4812, 0.2301, 0.3225]], "relaxed_in": "r²SCAN+rVV10", "starting_structure": "a calculated one from the Alexandria database"}, "ground_state": {"method": "r²SCAN+rVV10", "program": "our DFT code", "energy_above_hull_meV_per_atom": 123, "magnetic_order": "none"}, "run_times": {"this_property": ["Our DFT code, r²SCAN+rVV10 single point with Bader charges (22 atoms, 81 k-points): 25 s on 16 vCPUs (AMD EPYC)."]}}